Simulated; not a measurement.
{"formula": "PdAsS", "space_group": "P2_13", "property": "orbital make-up of the electronic states", "method": {"name": "r²SCAN, with Löwdin's projections of the states", "program": "our DFT code", "known_error": "In our tests on 61 crystals, our DFT code and VASP agreed within 0.05 eV on a centre and 1 point on a share nine times in ten, but another choice of orbitals often changes a share by 10 to 60% of itself, and typically moves a centre by 0.1 eV, or by 0.3 for an early metal's d and 0.7 for a metal's p."}, "notes": ["Our DFT code projects the states on free atoms' orbitals, made orthogonal by Löwdin's method, and our own script averages over energy, so counts and shares are approximate.", "A shell's centre is the mean energy of the middle 80% of its filled states, over all its element's atoms, and its marks are the means around their 10% and 90% points. Its count includes its share of the bonds, so a formally empty shell has one too.", "Energies are from the Fermi level, and states are counted down to −12 eV, or −17 for As 4s, As 4p and S 3p. A shell may have gaps between its marks, so its centre is a mean and needn't be a level. Weight in a distant band can pull a mark far out, and the centre too.", "Densities of states are of both spins, and are converged to about 5%, except beside narrow peaks and in dips. Those at the Fermi level are averaged over about 0.1 eV, so beside a steep edge they take in its tail.", "The rest of the states lies in shells that aren't named, such as most elements' outer s, or in no orbital, as between the atoms. Most metals' empty p shells aren't projected on, so their neighbours' counts and shares take in part of that weight."], "structure": {"cell": {"a": 5.992}, "sites": [["Pd", "4a", 0.2491, 0.2491, 0.2491], ["As", "4a", 0.6381, 0.6381, 0.6381], ["S", "4a", 0.8563, 0.8563, 0.8563]], "relaxed_in": "r²SCAN", "starting_structure": "a measured one from the Crystallography Open Database"}, "values": {"filled_shells": {"Pd 4d": {"electrons_per_atom": 9.0, "centre_eV": -3.76, "lower_mark_eV": -5.8, "upper_mark_eV": -2.1}, "As 4s": {"electrons_per_atom": 1.8, "centre_eV": -11.14, "lower_mark_eV": -14.8, "upper_mark_eV": -4.2}, "As 4p": {"electrons_per_atom": 3.1, "centre_eV": -4.21, "lower_mark_eV": -8.1, "upper_mark_eV": -1.5}, "S 3p": {"electrons_per_atom": 4.5, "centre_eV": -4.26, "lower_mark_eV": -7.1, "upper_mark_eV": -1.4}}, "states_at_the_fermi_level_per_eV_per_atom": 0.48, "mean_states_per_eV_per_atom_in_ranges_from_the_fermi_level": {"−1.5 to 0 eV": 0.28, "−0.3 to 0 eV": 0.61, "0 to 0.3 eV": 0.24, "0 to 1.5 eV": 0.39}, "shares_at_the_fermi_level_percent": {"Pd 4d": 39, "S 3p": 32, "As 4p": 16, "As 4s": 8, "the rest": 5}, "states_at_the_fermi_level_per_eV_per_atom_of_its_element": {"Pd 4d": 0.56, "As 4s": 0.12, "As 4p": 0.23, "S 3p": 0.46}}, "ground_state": {"method": "r²SCAN", "program": "our DFT code", "energy_above_hull_meV_per_atom": 0, "magnetic_order": "none"}, "notes_on_the_results": {"notes": ["Within 1.5 eV of the Fermi level the density of states, per eV and atom and averaged over about 0.1 eV, is highest (0.76) at +1.25 eV. Unaveraged, it is under 0.002, as in a gap or a very light band, from about −1.11 to −0.81 eV."]}, "run_times": {"this_property": ["Our DFT code, r²SCAN single point with density of states (12 atoms, 6×6×6 k-mesh, 11×11×11 k-mesh for the density of states): 20 s on 16 vCPUs (Intel Xeon)."]}}